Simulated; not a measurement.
{"formula": "Cs2KPb2Cl7", "space_group": "I4/mmm", "property": "spin–orbit splittings at the band edges", "method": {"name": "r²SCAN with spin–orbit coupling", "program": "dft", "known_error": "In our tests on 11 semiconductors with no atom heavier than tellurium, r²SCAN's split-off energies were typically 5% under the measured ones (in Carrier and Wei, arXiv:cond-mat/0403409), while its gaps are usually too narrow, and its spin splittings have had only one test against measurement (Sakano et al., arXiv:1205.3005)."}, "notes": ["The bands, and so the gap, were made self-consistent with spin–orbit coupling, with no atom moved.", "The crystal has an inversion, which with time reversal keeps every level twofold, so no band's spins are split.", "Coordinates of k are in the reciprocal axes of the conventional cell.", "The remaining notes are on the crystal's structure and ground state.", "Without spin–orbit coupling, the gap in r²SCAN+rVV10 of a halide of Tl or Pb is typically about 10% too narrow.", "With spin–orbit coupling a gap in r²SCAN+rVV10 is usually too narrow, so it needn't be nearer the real one than the gap without."], "structure": {"cell": {"a": 5.583, "c": 28.037}, "sites": [["Cs", "4e", 0, 0, 0.1787], ["K", "2a", 0, 0, 0], ["Pb", "4e", 0, 0, 0.3997], ["Cl", "2b", 0, 0, 0.5], ["Cl", "4e", 0, 0, 0.2985], ["Cl", "8g", 0, 0.5, 0.091]], "relaxed_in": "r²SCAN+rVV10", "starting_structure": "a calculated one from the Alexandria database"}, "values": {"r²SCAN_gap_without_the_coupling_eV": 2.86, "r²SCAN_gap_with_the_coupling_eV": 1.83, "valence_top_at": "zone-boundary point k = (0.5, 0.5, 0)", "conduction_bottom_at": "zone-boundary point k = (0.5, 0.5, 0)", "valence_spin_splitting_meV": 0, "valence_spin_splitting_coefficient_α_eV_Å": 0, "conduction_spin_splitting_meV": 0, "conduction_spin_splitting_coefficient_α_eV_Å": 0}, "ground_state": {"method": "r²SCAN+rVV10", "program": "dft", "energy_above_hull_meV_per_atom": 73, "magnetic_order": "none"}, "notes_on_the_results": {"notes": ["Without the coupling, neither edge is a threefold level that lies clear of the other bands, so no split-off energy is given."]}, "run_times": {"this_property": ["r²SCAN single point, 2 runs (12 atoms): 10 s (25 k-points) and 18 s (100 k-points) on 4 vCPUs (Intel Xeon).", "r²SCAN single point with band energies, 2 runs (12 atoms, 25 k-points): 10 s (bands at 7 k-points) and 19 s (bands at 29 k-points) on 4 vCPUs (Intel Xeon).", "r²SCAN+SOC single point with band energies (12 atoms, 25 k-points, with a search for the band edges over many further k-points): 10 s on 16 vCPUs (Intel Xeon).", "Together these used 6.5 vCPU-minutes."]}}